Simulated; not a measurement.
{"formula": "LaScPt2Ga", "space_group": "I-4m2", "property": "plasma frequency and Fermi velocity", "method": {"name": "r²SCAN", "program": "The DFT code and BoltzTraP2 26.3.1", "known_error": "In our tests on 28 metals, its plasma frequencies missed the measured ones by 13% in the median and were mostly too high, most of all in the magnets Fe and FeSn, at 1.7 and 2.6 times the measured."}, "notes": ["BoltzTraP2 interpolated the bands from 525 irreducible k-points. The sums over the Fermi surface are at 300 K, without spin–orbit coupling. The plasma frequency is Drude's, unscreened. All electrons are taken to have one mean free path λ, which isn't calculated. Correlations that make electrons heavier are left out."], "structure": {"cell": {"a": 4.156, "c": 12.167}, "sites": [["La", "2a", 0, 0, 0], ["Sc", "2c", 0, 0.5, 0.25], ["Pt", "4e", 0, 0, 0.3882], ["Ga", "2d", 0, 0.5, 0.75]], "relaxed_in": "r²SCAN", "starting_structure": "a calculated one from the Alexandria database"}, "values": {"plasma_frequency_eV": 3.61, "rms_fermi_velocity_1e5_m_per_s": 3.59, "resistivity_times_mean_free_path_1e-16_ohm_m2": 14.9, "lowest_plasma_frequency_eV": 2.35, "highest_plasma_frequency_eV": 4.09, "resistivity_times_mean_free_path_along_best_axis_1e-16_ohm_m2": 11.7, "resistivity_times_mean_free_path_along_worst_axis_1e-16_ohm_m2": 33.4}, "ground_state": {"method": "r²SCAN", "program": "dft", "energy_above_hull_meV_per_atom": 55, "magnetic_order": "none"}, "notes_on_the_results": {"notes": ["The plasma frequency is 4.09 eV in the ab plane and 2.35 along c, with a root mean square of 3.61. On their own k-mesh, these sums have 0.81 states per eV and atom at the Fermi level.", "The resistivity times λ is 11.7 × 10⁻¹⁶ Ω m² in the ab plane and 33.4 along c, with a harmonic mean of 14.9."]}, "run_times": {"this_property": ["r²SCAN single point with band energies, 4 runs (5 atoms, 400 k-points): from 12 s (bands at 87 k-points) to 26 s (bands at 320 k-points) on 4 vCPUs (AMD EPYC), summing to 75 s.", "r²SCAN single point with band energies (5 atoms, 400 k-points, bands at 525 k-points): 12 s on 16 vCPUs (AMD EPYC).", "BoltzTraP2, band interpolation and Boltzmann transport, 3 runs (5 atoms, 5 bands): from 5 s (87 irreducible k-points) to 8 s (525 irreducible k-points) on 4 vCPUs (AMD EPYC), summing to 20 s.", "Together these used 9.5 vCPU-minutes."]}}